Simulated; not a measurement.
{"material": "A free film of tetragonal (P4₂/nmc) Hf0.5Zr0.5O2 with (112) faces, 8 layers of cations thick, at its crystal's own lattice, with 3 × (NH3 taken up) on each face of the cell", "series": ["A free film of tetragonal (P4₂/nmc) Hf0.5Zr0.5O2 with (112) faces, 8 layers of cations thick, at its crystal's own lattice, with both faces ended alike. What changes is the ending.", "A free film of a compound in the phase tetragonal (P4₂/nmc) with (112) faces, 8 layers of cations thick, at its crystal's own lattice, with 3 × (NH3 taken up) on each face of the cell. What changes is the compound.", "A free film of Hf0.5Zr0.5O2 with faces that come from the fluorite cube's {110}, 8 layers of cations thick, at its crystal's own lattice, with 3 × (NH3 taken up) on each face of the cell. What changes is the phase and its face.", "A free film of tetragonal (P4₂/nmc) Hf0.5Zr0.5O2 with (112) faces, 8 layers of cations thick, at its crystal's own lattice, with n × (NH3 taken up) on each face of the cell. What changes is the number n."], "method": "Plane-wave PAW DFT in VASP 6.6.1, with static nuclei and a 600 eV cutoff, on a neutral periodic film of Hf8Zr8O32H18N6 with 14 Å of vacuum and a dipole correction. It was cut from the crystal's r²SCAN+rVV10 structure (indexed on a cell of 3.580, 3.580 and 5.181 Å at 90.0°, 90.0° and 90.0°), with a face of 5.062 × 7.243 Å at 90.0°. Hf and Zr fill alternate planes, which cross the film. Energies are on a 2×1 k-mesh that is shifted off Γ. Levels are on a 2×2 one with Γ, which can miss a band's edge, and so are HSE06's energies, as differences from r²SCAN+rVV10's. One-shot HSE06 is HSE06's energy and levels on r²SCAN+rVV10's orbitals, without self-consistency. There is no vibrational energy, substrate or electrode. The learned potential PET-MAD, with an electrostatic term of ours, relaxed 884 arrangements of a face on 1 cut of the crystal, with the inside held, and then 76 whole films. It also relaxed 8 starts made from the forms that like films take at another thickness or strain, in a smaller cell or in a like compound, or from its own with Hf and Zr exchanged. With steps from PET-MAD, r²SCAN+rVV10 relaxed 5 structures, and this is the lowest that keeps the phase. The others ended -0.36, -0.81, -1.31 and -1.50 eV from it. One that only DFT keeps may have little or no barrier against leaving its phase. No larger cell was searched, and no other phase unless this film or a like one fell into it. Every atom was free, with no symmetry. The other functionals' values are single points on that structure and on its crystal's. By our own marks, a film keeps its phase if at most a twentieth of its middle layers' bonds break, as few are new, and as vectors they lie within 0.3 Å of the crystal's on average, and keep 40% of the differences between their lengths. A bond that moves by over 1.2 Å counts as broken.", "known_errors": ["r²SCAN+rVV10's adsorption energies of water, with no vibrations, against 10 heats measured on oxides' powders: 39% off on average (our mark is 25%), and 10 are too large in size; the changes between them are 59% off (mark 50%), and 26 of 33 go the right way. This missed our marks.", "r²SCAN+rVV10's adsorption energies of water and ammonia, with no vibrations, against 6 from thermal desorption off single faces of TiO2 and MgO: 24% off on average (our mark is 25%), and 5 are too large in size; the changes between them are 40% off (mark 50%), and 6 of 6 go the right way. This met our marks.", "r²SCAN+rVV10's surface energies with water, against 7 measured on powders: 62% off on average (our mark is 25%), and 0 are too large in size; the changes between them are 92% off (mark 50%), and 13 of 17 go the right way. This missed our marks.", "The crystals' ionisation energies in HSE06, one-shot or self-consistent, against 9 from photoemission on oxides and GaN: 7% off on average (our mark is 10%), and 3 are too large in size; the changes between them are 71% off (mark 50%), and 24 of 27 go the right way. This missed our marks.", "A search with twice the effort, from another seed, found a lower form, by over 0.02 J/m², in 3 of 34 films with an ending or moved ions that keep their phase. The largest gain was 0.09 J/m², or 8% of their mean surface energy.", "The records give the forms so found, but a film with no such start may have missed as much.", "With hydrogen on the faces, the levels depend on which of several nearly tied arrangements is lowest. In 33 of our first 94 watered films with several forms, those within 0.1 eV of each other differed by over 0.5 eV in the vacuum's step, and by up to 1.9 eV, or 30% of an ionisation energy.", "In PBEsol, Quantum ESPRESSO's energies for each area differ from VASP's by 1.1% on average, in 82 of our bare films.", "On average over the 306 of our bare Hf0.5Zr0.5O2 films that had both, one-shot HSE06 differs from self-consistent HSE06 by 0.2% in the energy for each area, +0.05 eV (+0.6%) in the ionisation energy and +0.13 eV (+2.4%) in the gap."], "doubts": ["Some of these results are doubtful; see the notes after them."], "thickness_at_the_crystal's_density_nm": 1.45, "r²SCAN+rVV10_phase": "Of the 96 bonds that its middle has as cut, it has broken 2, and it has made 0 new. As vectors they lie 0.13 Å from the crystal's, and have 99% of the differences between their lengths. The coordination there is 6.7. So it keeps its phase. It is only metastable, as another film that was found lies 1.50 eV a cell (93 meV per cation) lower in r²SCAN+rVV10, at the same lattice. Of the 96 bonds that that one's middle has as cut, it has broken 12, and it has made 0 new. As vectors they lie 0.54 Å from the crystal's, and have 122% of the differences between their lengths. The coordination there is 6.8. So it has left its phase, as it was cut. Of the compound's crystals that we calculated, each turned and strained to fit, the nearest to its middle is polar orthorhombic (Pca2₁), with the atoms a root-mean-square 0.06 Å off, and the next is non-polar orthorhombic (Pbcn), at 0.41 Å.", "energies": {"about": "The film's energy over that of its crystal and the gases, for the area of its two faces, so it's their mean. The cell takes up 6 NH3, as free molecules at 0 K.", "surface_energy_J_per_m2": {"r²SCAN+rVV10": 0.49, "r²SCAN": 0.437, "PBEsol": 0.358, "LDA": 0.174, "one-shot HSE06": 0.47, "spread_as_percent_of_the_main_value": 64}, "the_compound's_usual_phase": "monoclinic (P2₁/c)", "the_film's_energy_over_that_phase's_crystal_and_the_gases_meV_per_cation": {"r²SCAN+rVV10": 235.1, "r²SCAN": 239.2, "PBEsol": 208.9, "LDA": 134.4, "one-shot HSE06": 260.5}, "its_own_crystal's_part_of_that_meV_per_cation": {"r²SCAN+rVV10": 94.9, "r²SCAN": 114.1, "PBEsol": 106.6, "LDA": 84.7, "one-shot HSE06": 125.9}, "coverage": "8.18 × (NH3 taken up) per nm²", "energy_of_the_change_from_the_bare_film_eV": {"for": "each (NH3 taken up)", "r²SCAN+rVV10": -0.98, "r²SCAN": -0.83, "PBEsol": -0.808, "LDA": -1.115, "one-shot HSE06": -0.702, "methods_agree_on_the_sign": "yes"}}, "r²SCAN+rVV10_stress": {"about": "The film's stress beyond its crystal's, as the mean of its two faces. It's positive where a face would shrink, and x is along the cell's first axis.", "surface_stress_N_per_m": {"xx": -2.54, "yy": 1.28, "xy": -0.03}}, "levels_eV": {"the_top's_vacuum_over_the_bottom's": {"r²SCAN+rVV10": 0.02, "r²SCAN": 0.02, "PBEsol": 0.02, "LDA": 0.02}, "about_the_edges": "Against the vacuum beside each face. The film's own edges are its last filled and first empty levels, wherever in the film they lie. The crystal's edges are those of the bulk, placed by the mean potential at the middle layers' cations, so they leave out surface states and confinement.", "the_film's_own_edges": {"r²SCAN+rVV10": {"top": {"ionisation_energy": 4.86, "electron_affinity": 0.9}, "bottom": {"ionisation_energy": 4.85, "electron_affinity": 0.88}, "gap": 3.97}, "one-shot HSE06": {"top": {"ionisation_energy": 5.58, "electron_affinity": 0.86}, "bottom": {"ionisation_energy": 5.56, "electron_affinity": 0.84}, "gap": 4.71}}, "the_crystal's_edges": {"r²SCAN+rVV10": {"top": {"ionisation_energy": 5.18, "electron_affinity": 0.36}, "bottom": {"ionisation_energy": 5.16, "electron_affinity": 0.34}, "gap": 4.82}, "one-shot HSE06": {"top": {"ionisation_energy": 5.88, "electron_affinity": -0.16}, "bottom": {"ionisation_energy": 5.86, "electron_affinity": -0.17}, "gap": 6.04}}}, "r²SCAN+rVV10_structure": {"about": "Coordinations are Hoppe's effective ones, with their weighted bond lengths. An anion's charge is Bader's, with its hydrogens'. A face's anions are those down to 1.2 Å under its outer layer of cations.", "space_group_within_0.05_A": "P1", "its_cut_leaves_two_like_faces": true, "the_crystal": {"coordination": 6.7, "bond_A": 2.15, "bader_charge_e": 2.68, "anions": ["8 O on 4 cations at 2.22 Å, -1.34 e"]}, "layers_of_cations_from_the_top": {"coordination": [6.3, 6.5, 6.8, 6.6, 6.6, 6.8, 6.5, 6.3], "bond_A": [2.118, 2.14, 2.153, 2.143, 2.143, 2.153, 2.14, 2.118], "bader_charge_e": [2.62, 2.68, 2.68, 2.68, 2.68, 2.68, 2.68, 2.62]}, "spacings_between_them_A": [1.535, 1.973, 1.759, 1.848, 1.758, 1.973, 1.535], "their_changes_from_the_crystal's_percent": [-15.2, 9.0, -2.9, 2.1, -2.9, 9.0, -15.2], "each_face's_anions_and_any_foreign_ones_inside": {"top": ["1 NH2 on 1 cation at 2.13 Å, -0.65 e", "1 NH3 on 0 cations, +0.01 e", "1 NH3 on 1 cation at 2.38 Å, +0.05 e", "3 O on 3 cations at 2.12 Å, -1.31 e", "1 OH on 2 cations at 2.20 Å, -0.74 e"], "bottom": ["1 NH2 on 1 cation at 2.13 Å, -0.65 e", "1 NH3 on 0 cations, +0.01 e", "1 NH3 on 1 cation at 2.38 Å, +0.05 e", "3 O on 3 cations at 2.12 Å, -1.31 e", "1 OH on 2 cations at 2.20 Å, -0.74 e"]}, "cell_A": [[5.062, 0.0, 0.0], [0.0, 7.243, 0.0], [0.0, 0.0, 33.6]], "fractional_positions": {"H": "0.5099 0.1111 0.7919; 0.2937 0.9464 0.7915; 0.0796 0.2883 0.7719; 0.9027 0.9419 0.7649; 0.7829 0.3766 0.7613; 0.0435 0.5120 0.7598; 0.7003 0.7733 0.7529; 0.3432 0.0676 0.7516; 0.6913 0.0707 0.7173; 0.1914 0.3116 0.2843; 0.8472 0.3138 0.2493; 0.1993 0.6086 0.2487; 0.5439 0.8711 0.2416; 0.2827 0.0061 0.2404; 0.4007 0.4395 0.2366; 0.5786 0.0949 0.2296; 0.7894 0.4378 0.2101; 0.0066 0.2739 0.2081", "N": "0.3271 0.0772 0.7819; 0.9783 0.3813 0.7546; 0.8497 0.8543 0.7429; 0.3486 0.5274 0.2586; 0.4783 0.0016 0.2470; 0.8256 0.3064 0.2191", "O": "0.6592 0.1762 0.6996; 0.2502 0.5821 0.6934; 0.1794 0.0647 0.6859; 0.7599 0.5697 0.6825; 0.7423 0.8742 0.6428; 0.2583 0.3467 0.6378; 0.2516 0.8074 0.6321; 0.7599 0.2943 0.6308; 0.7615 0.6023 0.5889; 0.2822 0.0963 0.5874; 0.2592 0.5493 0.5764; 0.7947 0.0572 0.5719; 0.2686 0.8409 0.5333; 0.7612 0.3520 0.5329; 0.2588 0.2927 0.5232; 0.7667 0.7894 0.5224; 0.2668 0.5922 0.4790; 0.7591 0.0890 0.4783; 0.2614 0.0298 0.4687; 0.7685 0.5408 0.4682; 0.2941 0.3246 0.4295; 0.7589 0.8325 0.4251; 0.7816 0.2856 0.4140; 0.2612 0.7794 0.4127; 0.2605 0.0876 0.3707; 0.7518 0.5746 0.3694; 0.7590 0.0351 0.3636; 0.2425 0.5080 0.3587; 0.2602 0.8124 0.3189; 0.6795 0.3173 0.3156; 0.7504 0.7997 0.3081; 0.1592 0.2058 0.3020", "Hf": "0.0102 0.7999 0.6856; 0.4725 0.0832 0.6420; 0.0127 0.3161 0.5808; 0.5081 0.5707 0.5284; 0.0081 0.8110 0.4730; 0.5127 0.0657 0.4206; 0.9730 0.2987 0.3595; 0.5105 0.5821 0.3159", "Zr": "0.9984 0.3411 0.6844; 0.5009 0.5784 0.6366; 0.0120 0.8253 0.5803; 0.5134 0.0692 0.5281; 0.0135 0.3125 0.4734; 0.5119 0.5563 0.4212; 0.0013 0.8031 0.3649; 0.4991 0.0412 0.3171"}}, "notes_on_the_results": {"doubts": ["Any faces with which it leaves its phase are passed over, so its faces needn't be those that it has at other thicknesses.", "No barrier towards the lower film was calculated, so this one may only rest on a shoulder on the way there.", "Some of its molecules are on no cation, and can turn at little cost, so its levels and the vacuum's step are those of just one of many nearly tied arrangements.", "The bare film leaves this phase, so the energy of the change from it includes that, and is only rough. "]}, "run_times": ["a crystal's r²SCAN+rVV10 relaxation in VASP, with steps from PET-MAD, 5 runs (12 to 24 atoms): 246 to 776 s each on 16 vCPUs (AMD EPYC, Intel Xeon).", "a search of the faces with the learned potential PET-MAD, 5 runs (48 to 72 atoms): 271 to 1,484 s each on 16 vCPUs (AMD EPYC, Intel Xeon).", "a film's r²SCAN+rVV10 relaxation in VASP, with steps from PET-MAD, 23 runs (48 to 72 atoms): 244 to 2,304 s each on 16 vCPUs (AMD EPYC, Intel Xeon).", "relaxations with the learned potential PET-MAD, 6 runs (48 to 72 atoms): 68 to 139 s each on 8 vCPUs (AMD EPYC, Intel Xeon).", "a film's single points in VASP, in r²SCAN+rVV10, r²SCAN, PBEsol and the LDA, with Bader's charges by critic2, 2 runs (48 to 72 atoms): 567 to 940 s each on 16 vCPUs (AMD EPYC, Intel Xeon).", "a film's one-shot HSE06 single point in VASP, after one in r²SCAN+rVV10, 2 runs (48 to 72 atoms): 950 to 1,224 s each on 16 vCPUs (AMD EPYC, Intel Xeon).", "a crystal's single points in VASP, in r²SCAN+rVV10, r²SCAN, PBEsol and the LDA, with Bader's charges by critic2 (12 atoms): 160 s on 8 vCPUs (Intel Xeon).", "a crystal's one-shot HSE06 single point in VASP, after one in r²SCAN+rVV10, 3 runs (12 atoms): 203 to 254 s each on 8 vCPUs (AMD EPYC).", "a crystal's single points in VASP, in r²SCAN+rVV10, r²SCAN, PBEsol and the LDA, with Bader's charges by critic2, 2 runs (12 atoms): 192 to 322 s each on 16 vCPUs (AMD EPYC).", "a film's HSE06 single point in VASP, after one in r²SCAN+rVV10 (48 atoms): 4,397 s on 32 vCPUs (AMD EPYC).", "a crystal's HSE06 single point in VASP, after one in r²SCAN+rVV10 (12 atoms): 899 s on 32 vCPUs (AMD EPYC).", "a molecule's r²SCAN+rVV10 relaxation in VASP, and its single points in the other functionals (4 atoms): 344 s on 16 vCPUs (Intel Xeon)."]}